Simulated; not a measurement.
{"formula": "SrCrF6", "space_group": "R-3", "property": "phonon spectrum", "method": {"name": "harmonic phonons by finite displacements in r²SCAN+U", "program": "Our DFT code for the forces and phonopy 4.13 for the interpolation, with our own scripts for the force constants and sums", "known_error": "In our tests of r²SCAN, 11 of 136 crystals with a measured structure had an imaginary mode, and in 7 crystals whose lowest mode was at 20i to 73i cm⁻¹, VASP's lay within 9 cm⁻¹ of it."}, "notes": ["The force constants are from frozen waves at 4 distinct wavevectors, on a superlattice that is at least 10 Å across.", "The LO–TO splitting is from Born charges and ε∞ found by perturbation theory in our DFT code with PBEsol+U, on the crystal as relaxed in PBEsol+U, with a U of 2.8 eV on Cr, so the longitudinal modes and the highest frequency are less sure than the rest.", "The optical frequencies at Γ are without the shift of the longitudinal modes.", "The zone's boundary is listed only where a wave doubles the cell.", "The dispersion's lines are in the reciprocal axes of the conventional cell, and run from Γ up to the wave that doubles the primitive cell. A point with * is interpolated, which is least sure for the lowest branches, and can make a real mode imaginary. At ζ = 0 the longitudinal modes have their shift for that direction.", "A negative frequency is an imaginary one.", "Wavevectors q are in the reciprocal axes of the conventional cell.", "The remaining notes are on the crystal's structure and ground state.", "In our tests on five chlorides and bromides, the gap in r²SCAN with a U was up to 1.5 eV too narrow. We have tested no fluoride, whose gap may be several eV too narrow.", "r²SCAN+U can choose the wrong magnetic order, or give one to a crystal that really has none."], "caution": "Some of these results are doubtful; see the notes after them.", "structure": {"cell": {"a": 5.291, "c": 14.748}, "sites": [["Sr", "3a", 0, 0, 0], ["Cr", "3b", 0, 0, 0.5], ["F", "18f", -0.0228, 0.2683, 0.5722]], "relaxed_in": "r²SCAN+U (U = 1 eV on Cr)", "starting_structure": "a guess, made by putting other elements into another crystal's structure, and relaxing or resizing it with learned potentials"}, "values": {"has_imaginary_modes": true, "most_imaginary_frequency_cm-1": -23, "most_imaginary_at": "q = (1/2, 0, 1/2)", "highest_frequency_cm-1": 702, "optical_frequencies_at_gamma_cm-1": [101, 101, 120, 120, 124, 160, 191, 191, 261, 292, 303, 303, 304, 339, 339, 414, 414, 576, 576, 587, 617], "highest_longitudinal_frequency_at_gamma_cm-1": 702, "frequencies_at_zone_boundary_cm-1": {"q = (1/2, 0, 1/2)": [-23, -13, 48, 87, 102, 111, 137, 146, 185, 200, 202, 253, 277, 299, 305, 306, 339, 346, 390, 430, 587, 594, 615, 675], "q = (0, 1/2, 1)": [-5, 35, 46, 77, 91, 130, 130, 138, 139, 200, 204, 256, 275, 301, 304, 313, 340, 344, 412, 466, 590, 599, 615, 637], "q = (0, 0, 3/2)": [22, 22, 43, 87, 87, 118, 137, 137, 190, 190, 201, 271, 296, 296, 303, 305, 338, 338, 387, 387, 590, 590, 617, 697]}, "dispersion_cm-1": {"(ζ, 0, 0)": {"ζ = 0": [0, 0, 0, 101, 101, 120, 124, 152, 160, 191, 201, 261, 292, 303, 303, 304, 339, 353, 414, 414, 576, 587, 617, 691], "ζ = 3/8*": [-16, 37, 44, 82, 95, 115, 138, 140, 185, 191, 202, 255, 281, 298, 306, 308, 339, 344, 404, 426, 587, 594, 616, 673], "ζ = 5/8*": [-20, 30, 38, 88, 99, 107, 138, 139, 187, 188, 204, 256, 279, 300, 305, 306, 341, 342, 411, 418, 591, 605, 615, 658], "ζ = 3/4*": [-6, 36, 38, 87, 98, 105, 132, 140, 186, 190, 203, 261, 285, 300, 303, 306, 340, 343, 407, 410, 587, 607, 616, 667], "ζ = 9/8*": [27, 34, 47, 84, 93, 110, 130, 136, 184, 195, 198, 269, 294, 299, 302, 306, 338, 340, 395, 405, 589, 591, 617, 687], "ζ = 3/2": [-5, 35, 46, 77, 91, 130, 130, 138, 139, 200, 204, 256, 275, 301, 304, 313, 340, 344, 412, 466, 590, 599, 615, 637]}, "(ζ, ζ, 0)": {"ζ = 0": [0, 0, 0, 101, 101, 120, 124, 152, 160, 191, 201, 261, 292, 303, 303, 304, 339, 353, 414, 414, 576, 587, 617, 691], "ζ = 1/6*": [14, 27, 47, 81, 93, 122, 127, 144, 180, 192, 204, 256, 284, 298, 305, 310, 338, 347, 405, 421, 586, 591, 617, 678], "ζ = 1/4*": [-14, 30, 34, 93, 97, 112, 128, 143, 188, 195, 199, 254, 279, 299, 305, 312, 338, 343, 401, 431, 587, 605, 616, 661], "ζ = 7/24*": [-21, 26, 35, 94, 101, 108, 130, 139, 187, 196, 198, 253, 277, 300, 305, 312, 337, 341, 400, 437, 587, 612, 616, 651], "ζ = 1/3*": [-20, 26, 35, 93, 103, 106, 131, 135, 181, 197, 200, 254, 276, 301, 306, 312, 337, 341, 402, 445, 588, 616, 618, 639], "ζ = 1/2": [-5, 35, 46, 77, 91, 130, 130, 138, 139, 200, 204, 256, 275, 301, 304, 313, 340, 344, 412, 466, 590, 599, 615, 637]}, "(0, 0, ζ)": {"ζ = 0": [0, 0, 0, 101, 101, 120, 120, 157, 160, 191, 191, 292, 295, 303, 303, 304, 339, 339, 414, 414, 576, 576, 617, 702], "ζ = 3/8*": [21, 21, 28, 94, 94, 124, 124, 136, 178, 191, 191, 286, 298, 302, 302, 305, 339, 339, 410, 410, 578, 578, 617, 701], "ζ = 3/4*": [34, 34, 48, 85, 85, 119, 130, 130, 191, 191, 192, 278, 300, 300, 300, 306, 338, 338, 400, 400, 584, 584, 617, 700], "ζ = 9/8*": [30, 30, 48, 85, 85, 115, 135, 135, 190, 190, 199, 273, 297, 297, 302, 306, 338, 338, 391, 391, 588, 588, 617, 698], "ζ = 3/2": [22, 22, 43, 87, 87, 118, 137, 137, 190, 190, 201, 271, 296, 296, 303, 305, 338, 338, 387, 387, 590, 590, 617, 697]}}, "density_of_states": {"bin_width_cm-1": 40, "percent_of_modes": [9, 3, 12, 9, 9, 3, 7, 14, 8, 1, 6, 1, 0, 0, 6, 7, 3, 1], "percent_imaginary": 1.7}, "mean_frequency_cm-1": null, "zero_point_energy_meV_per_atom": null, "vibrational_entropy_J_per_K_mol_atoms": null, "isochoric_heat_capacity_J_per_K_mol_atoms": null}, "ground_state": {"method": "r²SCAN+U", "program": "our DFT code", "energy_above_hull_meV_per_atom": 31, "magnetic_order": "ferromagnetic", "kind_of_order_is_decided_in_this_method": false}, "notes_on_the_results": {"notes": ["There are imaginary modes at 2 of the 4 wavevectors that were calculated. The lowest calculated mode is 23i cm⁻¹ at q = (1/2, 0, 1/2). It has 67% of its kinetic energy on F and 33% on Sr. F moves furthest. So the crystal would probably distort at 0 K, unless zero-point motion prevents it. Heat can make such a structure stable, which harmonic phonons can't show.", "The sums over the modes don't count as values, since they need every mode to be real. With every imaginary mode, which is 1.7% of all, taken as a real one of the same size, the sums over the zone give a mean frequency of 277 cm⁻¹, a zero-point energy of 51.6 meV per atom, and at 298 K an entropy of 28.7 and a heat capacity of 20.8 J/(K·mol of atoms). The lowest gap in the spectrum runs from 52 to 76 cm⁻¹.", "The forces are those of its calculated ferromagnetic order at 0 K.", "The remaining notes are on the crystal's structure and ground state.", "The crystal lies 31 meV per atom above another structure of this formula, one from the Materials Project in space group C2/m.", "The magnetic order is undecided, since the lowest states are too close to rank with confidence.", "The gap depends on the order: in r²SCAN+U and on the same k-points, another state, with opposed spins and no net moment, has a gap that is 0.09 eV wider."]}, "run_times": {"this_property": ["Our DFT code, r²SCAN+U single point (8 atoms, 6×6×6 k-mesh, spin-polarised): 21 s on 4 vCPUs (Intel Xeon).", "Our DFT code, r²SCAN+U single point, 42 runs (spin-polarised): from 20 s (8 atoms, 6×6×6 k-mesh) to 2.1 min (16 atoms, 108 k-points) on 16 vCPUs (Intel Xeon), summing to 33 min.", "Our DFT code, PBEsol+U single point, 5 runs (8 atoms, spin-polarised): from 6 s (98 k-points) to 13 s (7×7×7 k-mesh) on 4 vCPUs (Intel Xeon), summing to 40 s.", "Our DFT code, PBEsol+U search for the lowest filling of the orbitals, 2 runs (8 atoms, 25 k-points, spin-polarised, light settings): 4 to 12 s each on 4 vCPUs (Intel Xeon).", "Our DFT code, PBEsol+U relaxation (8 atoms, 98 k-points, spin-polarised, 8 steps): 15 s on 4 vCPUs (Intel Xeon).", "Our DFT code, PBEsol+U single point with band energies, 2 runs (8 atoms, 7×7×7 k-mesh, spin-polarised): 28 s (bands at 56 k-points) and 33 s (bands at 90 k-points) on 4 vCPUs (Intel Xeon).", "Our DFT code, PBEsol+U DFPT permittivity and Born charges with their ground state (8 atoms, 6×6×6 k-mesh, further k-points of its own for the field's response, spin-polarised): 24 s on 16 vCPUs (Intel Xeon).", "phonopy, phonon spectrum and thermal properties from given force constants (8 atoms): 4 s on 4 vCPUs (Intel Xeon).", "phonopy, phonon density of states from given force constants (8 atoms): 4 s on 4 vCPUs (Intel Xeon).", "phonopy, phonon dispersion from given force constants (8 atoms): 2 s on 4 vCPUs (Intel Xeon).", "Together these used 9.1 vCPU-hours."]}}